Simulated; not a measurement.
{"series": "The ions of GeMe2(OH)ₙ, in the gas", "what_changes": "the number of OH ligands, n", "about": "These values are gathered from the members' own records, and the series may have further members that aren't given here. A pair of members is compared in the methods that have both. The methods disagree on it if two put it in opposite orders, each by more than any stated margin, and it's otherwise too close to tell if one is within that margin. Signs are counted likewise. A percentage is null where the mean size is within the margin. Agreement between methods doesn't show that they're right.", "quantities": [{"quantity": "the vertical ionisation energy, in eV", "methods_and_checks": ["Single points in PySCF, in a triple-zeta basis with diffuse functions (quadruple zeta for CCSD(T)), on ωB97X-D3(BJ) structures, with a shared spin–orbit shift and, unless the value is vertical, zero-point energy. A member may never have been made. The check that follows covers only the members that are marked as within it. On 58 measured vertical ionisation energies of main-group molecules (all closed-shell, and mostly halides, hydrides and organics), ωB97M-V is off by a mean of 0.14 eV (1.3%), which passes the limit of 3% that was set beforehand, as do its trends."], "members": [{"member": "GeMe2", "note": "GeMe2 keeps 1 imaginary mode, of up to 65i cm⁻¹, which pushing the atoms that way didn't remove.", "ωB97M-V": 8.25, "PBE0-D3(BJ)": 8.16, "r²SCAN-D4": 8.15, "B2GP-PLYP-D3(BJ)": 8.24, "CCSD(T)": 8.39}, {"member": "GeMe2(OH)2", "ωB97M-V": 10.47, "PBE0-D3(BJ)": 10.13, "r²SCAN-D4": 9.82, "B2GP-PLYP-D3(BJ)": 10.52, "CCSD(T)": 10.64}], "agreement": {"margin": 0.05, "all methods": {"on_each_member's_sign": {"agree": 2, "disagree": 0}, "on_each_pair's_order": {"agree": 1, "disagree": 0}}, "PBE0-D3(BJ) against ωB97M-V": {"on_each_member's_sign": {"agree": 2, "disagree": 0}, "on_each_pair's_order": {"agree": 1, "disagree": 0}, "mean_difference": -0.215, "mean_absolute_difference_as_percent_of_the_mean_size": 2.3, "mean_absolute_difference_in_changes_between_members_as_percent_of_their_mean_size": 11.3}, "r²SCAN-D4 against ωB97M-V": {"on_each_member's_sign": {"agree": 2, "disagree": 0}, "on_each_pair's_order": {"agree": 1, "disagree": 0}, "mean_difference": -0.375, "mean_absolute_difference_as_percent_of_the_mean_size": 4.0, "mean_absolute_difference_in_changes_between_members_as_percent_of_their_mean_size": 24.8}, "B2GP-PLYP-D3(BJ) against ωB97M-V": {"on_each_member's_sign": {"agree": 2, "disagree": 0}, "on_each_pair's_order": {"agree": 1, "disagree": 0}, "mean_difference": 0.02, "mean_absolute_difference_as_percent_of_the_mean_size": 0.3, "mean_absolute_difference_in_changes_between_members_as_percent_of_their_mean_size": 2.7}, "CCSD(T) against ωB97M-V": {"on_each_member's_sign": {"agree": 2, "disagree": 0}, "on_each_pair's_order": {"agree": 1, "disagree": 0}, "mean_difference": 0.155, "mean_absolute_difference_as_percent_of_the_mean_size": 1.7, "mean_absolute_difference_in_changes_between_members_as_percent_of_their_mean_size": 1.4}}}, {"quantity": "the adiabatic ionisation energy, in eV", "methods_and_checks": ["Single points in PySCF, in a triple-zeta basis with diffuse functions (quadruple zeta for CCSD(T)), on ωB97X-D3(BJ) structures, with a shared spin–orbit shift and, unless the value is vertical, zero-point energy. A member may never have been made. Each ion has the lowest form that any start reached. Other isomers weren't searched for, and may lie lower. The check that follows covers only the members that are marked as within it. On 34 measured adiabatic ionisation energies of main-group molecules (mostly small hydrides, halides and alkyls, and none of Ga, In, Sn or Zn), ωB97M-V is off by a mean of 0.16 eV (1.6%), which passes the limit of 3% that was set beforehand, as do its trends."], "members": [{"member": "GeMe2", "note": "GeMe2 keeps 1 imaginary mode, of up to 65i cm⁻¹, which pushing the atoms that way didn't remove.", "ωB97M-V": 7.84, "PBE0-D3(BJ)": 7.73, "r²SCAN-D4": 7.72, "B2GP-PLYP-D3(BJ)": 7.81, "CCSD(T)": 7.96}, {"member": "GeMe2(OH)2", "ωB97M-V": 9.56, "PBE0-D3(BJ)": 9.39, "r²SCAN-D4": 9.23, "B2GP-PLYP-D3(BJ)": 9.53, "CCSD(T)": 9.65}], "agreement": {"margin": 0.05, "all methods": {"on_each_member's_sign": {"agree": 2, "disagree": 0}, "on_each_pair's_order": {"agree": 1, "disagree": 0}}, "PBE0-D3(BJ) against ωB97M-V": {"on_each_member's_sign": {"agree": 2, "disagree": 0}, "on_each_pair's_order": {"agree": 1, "disagree": 0}, "mean_difference": -0.14, "mean_absolute_difference_as_percent_of_the_mean_size": 1.6, "mean_absolute_difference_in_changes_between_members_as_percent_of_their_mean_size": 3.5}, "r²SCAN-D4 against ωB97M-V": {"on_each_member's_sign": {"agree": 2, "disagree": 0}, "on_each_pair's_order": {"agree": 1, "disagree": 0}, "mean_difference": -0.225, "mean_absolute_difference_as_percent_of_the_mean_size": 2.6, "mean_absolute_difference_in_changes_between_members_as_percent_of_their_mean_size": 12.2}, "B2GP-PLYP-D3(BJ) against ωB97M-V": {"on_each_member's_sign": {"agree": 2, "disagree": 0}, "on_each_pair's_order": {"agree": 1, "disagree": 0}, "mean_difference": -0.03, "mean_absolute_difference_as_percent_of_the_mean_size": 0.3, "mean_absolute_difference_in_changes_between_members_as_percent_of_their_mean_size": 0.0}, "CCSD(T) against ωB97M-V": {"on_each_member's_sign": {"agree": 2, "disagree": 0}, "on_each_pair's_order": {"agree": 1, "disagree": 0}, "mean_difference": 0.105, "mean_absolute_difference_as_percent_of_the_mean_size": 1.2, "mean_absolute_difference_in_changes_between_members_as_percent_of_their_mean_size": 1.7}}}, {"quantity": "the peak of the total cross section for ionisation by electrons, in Å²", "methods_and_checks": ["The binary-encounter-Bethe (BEB) model, on PySCF's Hartree–Fock orbitals with its threshold moved to DFT's ionisation energy, or on G₀W₀'s levels from ωB97X-D3(BJ). Both have core potentials beyond Ne. On 13 measured peak cross sections of main-group molecules (etchants, CO2 and halides of Si, Ga, Ge and Sn), BEB on Hartree–Fock's levels is off by a mean of 1.54 Å² (20.6%), and it misses the limits that were set beforehand (20% in values, 50% in their differences, and 85% of those with the right sign). On those 13, BEB on G₀W₀'s levels is off by 22.7%, and misses the limits too. On 7 more (alcohols, oxides of nitrogen and C2H2), which are too few to judge, the two are off by 12.5% and 20.6%, or 16.1% and 19.5% with a rough value for SiMe4."], "members": [{"member": "GeMe2", "note": "GeMe2 keeps 1 imaginary mode, of up to 65i cm⁻¹, which pushing the atoms that way didn't remove.", "BEB on Hartree–Fock's levels": 10.0, "BEB on G₀W₀'s levels": 10.8}, {"member": "GeMe2(OH)2", "BEB on Hartree–Fock's levels": 12.0, "BEB on G₀W₀'s levels": 13.5}], "agreement": {"BEB on G₀W₀'s levels against BEB on Hartree–Fock's levels": {"on_each_member's_sign": {"agree": 2, "disagree": 0}, "on_each_pair's_order": {"agree": 1, "disagree": 0}, "mean_difference": 1.15, "mean_absolute_difference_as_percent_of_the_mean_size": 10.5, "mean_absolute_difference_in_changes_between_members_as_percent_of_their_mean_size": 35.0}}}, {"quantity": "the mean static electronic polarisability, in Å³", "methods_and_checks": ["ωB97M-V without its VV10 term, in PySCF, with all electrons in x2c-TZVPPall and diffuse functions. The polarisability is the electronic part alone, from the dipole in small static fields. The check that follows covers only the members that are marked as within it. On 16 measured polarisabilities (of hydrides, halides, three metallocenes and OsO4), ωB97M-V is off by a mean of 0.31 Å³ (3.6%), which passes the limit of 6% that was set beforehand, as do its trends."], "members": [{"member": "GeMe2", "note": "GeMe2 keeps 1 imaginary mode, of up to 65i cm⁻¹, which pushing the atoms that way didn't remove.", "ωB97M-V": 9.48}, {"member": "GeMe2(OH)2", "ωB97M-V": 9.51}]}]}